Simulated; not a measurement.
{"formula": "CuFe2F8·2H2O", "space_group": "P-1", "property": "a calculation that gave no result", "of": {"calculation": "Bader's analysis"}, "method": {"name": "Bader's analysis, for the crystal as relaxed in r²SCAN+U (U = 3 eV on Cu and 2.5 eV on Fe)", "program": "dft"}, "notes": ["The remaining notes are on the crystal's structure and ground state.", "In our tests on five chlorides and bromides, the gap in r²SCAN with a U was up to 1.5 eV too narrow. We have tested no fluoride, whose gap may be several eV too narrow.", "r²SCAN+U can choose the wrong magnetic order, or give one to a crystal that really has none.", "Where Cu is beyond divalent, the gap and the moments can be false: r²SCAN with a U gave both to LaCuO₃, whose films are paramagnetic metals (Wang et al., arXiv:2504.07369, 2025)."], "caution": "The crystal's structure or ground state is in some doubt; see the notes after the results.", "structure": {"cell": {"a": 5.302, "b": 5.312, "c": 12.967, "alpha": 89.36, "beta": 90, "gamma": 89.99}, "sites": [["Cu", "1a", 0, 0, 0], ["Cu", "1h", 0.5, 0.5, 0.5], ["Fe", "2i", 0.1999, 0.1919, 0.2528], ["Fe", "2i", 0.3001, 0.3084, 0.7525], ["O", "2i", 0.2175, 0.7284, 0.4924], ["O", "2i", 0.2818, 0.7712, 0.9921], ["H", "2i", 0.076, 0.7319, 0.5404], ["H", "2i", 0.2377, 0.8956, 0.4611], ["H", "2i", 0.2614, 0.6063, 0.9602], ["H", "2i", 0.4254, 0.7647, 0.039], ["F", "2i", 0.0065, 0.8828, 0.2593], ["F", "2i", 0.1107, 0.6174, 0.7362], ["F", "2i", 0.1592, 0.1901, 0.1048], ["F", "2i", 0.2265, 0.19, 0.3999], ["F", "2i", 0.275, 0.3161, 0.8997], ["F", "2i", 0.3387, 0.3005, 0.604], ["F", "2i", 0.3902, 0.499, 0.2401], ["F", "2i", 0.4946, 0.0014, 0.7627]], "relaxed_in": "r²SCAN+U (U = 3 eV on Cu and 2.5 eV on Fe)", "starting_structure": "a measured one from the Crystallography Open Database"}, "ground_state": {"method": "r²SCAN+U", "program": "dft", "energy_above_hull_meV_per_atom": 0, "magnetic_order": "ferrimagnetic", "kind_of_order_is_decided_in_this_method": false}, "notes_on_the_results": {"notes": ["The DFT code has no result, since this run didn't finish.", "The remaining notes are on the crystal's structure and ground state.", "The crystal's relaxation began in space group C2/c with 34 atoms in the primitive cell, and didn't keep that symmetry.", "The magnetic order is undecided, since the lowest states are too close to rank with confidence."]}, "run_times": {"this_calculation": ["r²SCAN+U single point with Bader charges, stopped by an error, 3 runs (34 atoms, 100 k-points, spin-polarised): 5.7 to 9.7 min each on 16 vCPUs (AMD EPYC), summing to 22 min."]}}